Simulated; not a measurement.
{"formula": "SrZr4(AsO4)6", "space_group": "R-3", "property": "point defect", "of": {"defect": "O vacancy", "site": ["O", "18f", 0.0131, 0.1811, 0.0862]}, "method": {"name": "HSE06 supercell at one k-point, with the atoms held where r²SCAN left them after a search in PBEsol, and corrected for its size", "program": "VASP 6.6.1, with our DFT code for the band gap and the permittivities, and pydefect 0.10.1 for the correction", "known_error": "Seven anion vacancies' levels were 0.5 eV from measured ones on average."}, "notes": ["Only the nearest neighbours are listed, so longer bonds may be left out.", "The remaining notes are on the crystal's structure and ground state.", "The gap in r²SCAN is typically 20 to 30% too narrow, by our tests."], "caution": "Some of these results are doubtful; see the notes after them.", "structure": {"cell": {"a": 8.992, "c": 24.056}, "sites": [["Sr", "3a", 0, 0, 0], ["Zr", "6c", 0, 0, 0.1469], ["Zr", "6c", 0, 0, 0.3561], ["As", "18f", 0.0073, 0.287, 0.7477], ["O", "18f", 0.0131, 0.1811, 0.0862], ["O", "18f", 0.0019, 0.8111, 0.192], ["O", "18f", 0.0727, 0.2191, 0.4016], ["O", "18f", 0.0805, 0.216, 0.696]], "relaxed_in": "r²SCAN", "starting_structure": "a calculated one from the Materials Project"}, "values": {"host_band_gap_eV": 6.4, "stable_charges": null, "transition_levels": [{"charges": "+2/0", "above_valence_band_eV": 2.67, "below_conduction_band_eV": 3.74}, {"charges": "0/-2", "above_valence_band_eV": null, "below_conduction_band_eV": null}]}, "ground_state": {"method": "r²SCAN", "program": "our DFT code", "energy_above_hull_meV_per_atom": 0, "magnetic_order": "none"}, "notes_on_the_results": {"notes": ["Charges from +2 to −2 were calculated, in a supercell of 105 atoms whose images lie 9.6 Å apart. There, at one mean-value k-point, away from Γ, VASP relaxed 13 defect structures with PBEsol, and then, with r²SCAN, the best at each charge that the defect held. A relaxation stops, often at its first step in the second functional, once it is predicted to gain under 4 meV more in the first or 8 meV in the second, and that gain is counted. One that runs out of steps may have up to 50 meV left. The size correction (after Kumagai and Oba) uses a static permittivity of 9.4 to 12.5 by axis. Of three sites it is on the one that is lowest at a charge of +2, by 0.39 and 0.78 eV in PBEsol. Its other charges were started only there, and on another site its levels may differ. Of the four sites that O has, only three were calculated.", "VASP then ran HSE06 on five of the defect's structures and on the perfect cell, with the atoms held. Those are the states that were stable in r²SCAN or might become so, and the hybrid hasn't tested any other charge. The valence-band top is the perfect cell's highest level, moved by r²SCAN's step from its k-point to the true top, and the gap of 6.4 eV is HSE06's by our DFT code.", "The study in r²SCAN has these doubts. At a charge of −2, but for the move of the conduction-band bottom to HSE06's, electrons are bound hardly more deeply than in the perfect crystal, if at all, and may lie on the host. So that charge isn't counted. Whether a charge more negative than 0 is stable isn't known, since that turns on an energy that this method can't give. The hybrid ran only on its structures, so a level beside a charge of −2 isn't settled here either.", "As the Fermi level rises through the gap, the defect's charge seems to go from +2 to 0, then −2. (+2/0) lies 2.67 eV above the valence-band top and 3.74 eV below the conduction-band bottom. It takes more than one electron at once (negative U), and there the charge +1 lies 0.74 eV higher. (0/−2) isn't settled, and came out 4.64 eV above the valence-band top and 1.76 eV below the conduction-band bottom. It takes more than one electron at once (negative U), and there the charge −1 lies 0.88 eV higher.", "Counting from the valence-band top, the study from r²SCAN's energies, in the same gap, has (+2/0) at 2.59 eV; (0/−2) at 4.52 eV. Not all of that study's levels are settled.", "At a charge of +2, one As atom nearby moves 1.2 Å away from the site, and then has 4 O at 1.65 to 1.86 Å. At a charge of 0, its nearest As (at first 1.69 Å away) moves about 0.3 Å inwards. At a charge of −2, one O atom nearby moves 1.5 Å, to lie between two empty sites, and then has 1 Zr at 1.86 Å and 1 Sr at 2.32 Å.", "HSE06 often makes so wide a gap too narrow, by a few tenths of an eV or, in the widest, by over 2 eV, so levels may lie further from one edge or both than is given, and one just inside the true gap may be missed."]}, "run_times": {"this_property": ["Our DFT code, r²SCAN single point (35 atoms, 16 k-points): 10 s on 4 vCPUs (AMD EPYC).", "Our DFT code, HSE06 single point with band energies (35 atoms, 16 k-points, bands at 2 k-points): 2.6 min on 16 vCPUs (AMD EPYC).", "Our DFT code, r²SCAN single point with band energies (35 atoms, 50 k-points, bands at 4 k-points): 12 s on 16 vCPUs (AMD EPYC).", "Our DFT code, r²SCAN DFPT Γ-point phonons, permittivity and Born charges with their ground state (35 atoms, 16 k-points, further k-points of its own for the field's response): 83 s on 16 vCPUs (AMD EPYC).", "pydefect, finite-size charge corrections, 18 runs: 2 to 5 s each on 4 vCPUs, summing to 51 s.", "Its runs, timed or not, include those on the perfect crystal, and the semilocal search for the defect's structures."]}}